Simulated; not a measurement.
{"film": "amorphous In–Ga–Zn oxide (In:Ga:Zn = 5:1:6)", "defect": "an oxygen vacancy", "method": "Plane-wave PAW DFT in VASP 6.6.1, with the potentials In_d, Ga_d_GW, Zn, O and H, at 450 eV, in a periodic amorphous cell of about 72 metal atoms, made self-consistent at the one k-point (¼, ¼, ¼). Each run begins with a rough one in PBEsol, which in a charged cell gives a BRMIX warning, as it starts from neutral atoms. Every run is a single point at a structure that r²SCAN relaxed in our DFT code, in a cell that a learned potential had quenched. A defect's structure is a minimum from a search about one site. It needn't be the lowest there, nor its charge the stable one. The cell has one defect for about 100 O, and a uniform background cancels any charge. Its O are matched to the perfect film's by the least movement, which also names any vacant site, and a distance from the defect is from the nearest of that site and its H. The O K edge is the absorption of X-rays by one O's 1s electron, in the dipole approximation, as the mean of three polarisations. The cell is made self-consistent, without spin, with a whole 1s electron or half of one taken from that O and from the cell, in the meta-GGA r²SCAN or LAK. With that density held, the empty levels are found at four special k-points. A line's energy is its level, plus the cost in total energy of the whole hole in the same functional, plus one constant for each method, which puts crystalline ZnO's highest peak at 537.6 eV, the median of seven published spectra, which span 1.1 eV. Lines are Gaussians, 1 eV wide at half height, and there are no vibrations or excitations of a second electron. Everything is for 528 to 548 eV. The edge is where the cross-section first reaches 0.25 Mb, the mean energy is weighted by it, and a peak is a maximum that stands out by 3% of the highest. An initial-state shift is the depth of r²SCAN's 1s level with no hole, less the mean in the perfect cell. For that, the levels of the half of the atoms that lie furthest from the defect are aligned with the perfect cell's. The O is the hydroxyl's, or at a vacancy the one within 4 Å whose level the vacancy changes most, up or down. It's compared with the O at the same site of the perfect film. A film's spectrum would be the mean over all its O. In, Ga and Zn count as bonded to O within 2.65, 2.35 and 2.5 Å, and to H within 2.45, 2.2 and 2.25, and H to O within 1.3.", "film's_making": "The film is modelled by 7 cubic, periodic and stoichiometric cells of 162 atoms, with no surface and no hydrogen of their own. A learned potential cooled each from a melt, at 10 K/ps from 1,900 to 700 K, at no pressure. 1 more of this film's cells was dropped for beginning to crystallise. r²SCAN relaxed the cells to zero pressure, though a cube keeps a shear stress of about 1 GPa, and aged them: it put a vacancy (neutral, and +2) or a proton at each O, or a hydride beside each metal atom, relaxed, undid that and relaxed again, and kept any form that was over 0.04 eV lower with no O–O or metal–metal bond. A wider search can still find lower ones. A sputtered or ALD film isn't made so, and its structure may differ.", "known_errors": "At three sites in r²SCAN with a whole hole, a 3×3×3 mesh in place of the four k-points changed the cross-section by 1% on average, and moved the edge and peaks by at most 0.1 eV, though a faint peak can come or go. No larger cell was tried, and no second code has repeated a spectrum.", "lab_check": "Six measured peaks of crystalline β-Ga₂O₃, In₂O₃ and Mg(OH)₂ were compared with our nearest ones. On the scale that we had fixed beforehand, from the highest peaks of ZnO and MgO, r²SCAN's with a whole hole were 1.0 eV off on average, or 30% of the peaks' spacing, which misses our bar of 15%. That matched different peaks of MgO, so after seeing the spectra we set the scale here on ZnO alone. On it the miss is 0.5 eV (15%) with a whole hole in either functional, which is no fresh test. Half a hole does as well on the oxides, but gives no separate first peak in the hydroxide. The heights weren't checked, and we found no measured spectrum of a film like these or of a defect.", "series": "O K edges: oxygen vacancies in amorphous In–Ga–Zn oxide (In:Ga:Zn = 5:1:6)", "cell": {"name": "cell 6, site 120", "atoms_with_no_defect": "In30 Ga6 Zn36 O90", "side_Å": 12.75, "film's_density_g/cm³": 6.14}, "charge": "0", "metals_about_the_vacant_site_in_the_perfect_film": "In2Zn2", "atoms_within_4_Å_of_the_defect_or_described_below,_by_their_numbers_in_this_cell,_xyz_in_Å": "the vacant site: 0.00 0.00 0.00; In 4: -0.12 0.65 -1.54; Zn 37: 0.30 -0.15 1.65; In 10: 1.95 -1.31 -0.44; O 96: -1.51 -0.94 1.91; Zn 42: -2.53 0.33 0.85; O 86: 0.42 -2.74 -0.26; O 90: 1.91 -1.25 1.74; Zn 67: -1.06 -2.66 1.07; O 147: 1.36 2.29 -1.54; O 87: -1.86 1.99 -1.52; O 100: 2.13 -0.40 -2.31; O 77: 0.46 1.25 2.94; O 110: -1.74 -1.55 -2.34; Zn 55: -0.70 2.64 2.34; O 152: -2.46 2.04 1.68; O 108: -3.72 -0.31 -0.46; O 72: -0.23 1.21 -3.66; Zn 70: -3.08 -2.11 -1.03; O 85: -0.62 3.80 0.75; O 73: 3.94 0.06 -0.32; In 23: 3.25 1.49 -1.76", "about_this_form": ["In r²SCAN this form's highest filled level lies 0.3 to 0.7 eV under the conduction edge. "], "O": "atom 96", "is": "the most changed O within 4 Å", "neighbours_(and_how_many_O_each_metal_has)": "Zn at 1.94 Å (3 O), Zn at 1.97 Å (4 O), Zn at 1.99 Å (3 O), Zn at 2.03 Å (4 O)", "from_the_defect_Å": 2.61, "in_the_perfect_film": "Zn at 1.94 Å (4 O), Zn at 1.96 Å (4 O), Zn at 1.99 Å (4 O), Zn at 2.00 Å (4 O)", "moved_from_there_Å": 0.16, "initial-state_shift_in_r²SCAN_eV": 0.52, "of_which_the_change_from_the_perfect_film_eV": 0.49, "absorption_in_the_perfect_film": {"cross-section_in_Mb_at_every_0.5_eV_from_528_eV": {"r²SCAN, whole hole": "0.00 0.00 0.00 0.00 0.00 0.01 0.04 0.10 0.20 0.32 0.52 0.72 0.87 1.05 1.14 1.02 0.86 0.84 0.87 0.87 0.85 0.82 0.71 0.55 0.42 0.38 0.40 0.42 0.41 0.40 0.41 0.41 0.36 0.32 0.30 0.30 0.32 0.33 0.33 0.37 0.42", "r²SCAN, half a hole": "0.00 0.00 0.00 0.00 0.01 0.04 0.09 0.15 0.23 0.34 0.49 0.64 0.76 0.91 1.05 1.02 0.97 1.01 1.10 1.11 1.10 1.10 0.95 0.72 0.58 0.55 0.54 0.52 0.51 0.52 0.52 0.47 0.41 0.38 0.37 0.37 0.36 0.35 0.38 0.45 0.48", "LAK, whole hole": "0.00 0.00 0.00 0.00 0.00 0.01 0.04 0.12 0.22 0.36 0.57 0.75 0.89 1.04 1.10 0.97 0.81 0.80 0.83 0.84 0.84 0.79 0.66 0.50 0.39 0.36 0.39 0.40 0.39 0.38 0.39 0.40 0.35 0.31 0.30 0.31 0.32 0.32 0.33 0.37 0.41"}, "peaks_in_eV_(and_Mb)": {"r²SCAN, whole hole": "534.9 (1.14), 537.2 (0.88), 541.5 (0.42)", "r²SCAN, half a hole": "535.1 (1.06), 537.3 (1.12)", "LAK, whole hole": "534.9 (1.10), 537.3 (0.84), 541.5 (0.40)"}, "edge_eV": {"r²SCAN, whole hole": 532.23, "r²SCAN, half a hole": 532.12, "LAK, whole hole": 532.13}, "mean_energy_eV": {"r²SCAN, whole hole": 538.53, "r²SCAN, half a hole": 538.8, "LAK, whole hole": 538.45}}, "absorption_with_the_defect": {"cross-section_in_Mb_at_every_0.5_eV_from_528_eV": {"r²SCAN, whole hole": "0.00 0.00 0.00 0.00 0.00 0.01 0.04 0.09 0.25 0.47 0.61 0.73 0.87 0.99 1.10 1.06 0.90 0.80 0.76 0.76 0.79 0.81 0.75 0.58 0.44 0.38 0.38 0.38 0.37 0.36 0.36 0.38 0.39 0.35 0.30 0.27 0.31 0.35 0.34 0.34 0.36", "r²SCAN, half a hole": "0.00 0.00 0.00 0.00 0.01 0.04 0.08 0.19 0.37 0.48 0.55 0.70 0.84 0.95 1.08 1.11 1.03 0.95 0.94 1.01 1.07 1.08 0.95 0.73 0.58 0.53 0.50 0.48 0.46 0.45 0.47 0.48 0.44 0.38 0.32 0.34 0.38 0.38 0.37 0.39 0.42", "LAK, whole hole": "0.00 0.00 0.00 0.00 0.00 0.01 0.05 0.11 0.29 0.51 0.64 0.77 0.88 0.98 1.07 1.01 0.85 0.75 0.72 0.73 0.77 0.78 0.70 0.54 0.41 0.37 0.36 0.36 0.36 0.35 0.34 0.37 0.38 0.34 0.29 0.27 0.31 0.35 0.34 0.34 0.35"}, "peaks_in_eV_(and_Mb)": {"r²SCAN, whole hole": "535.1 (1.11), 538.5 (0.81), 543.8 (0.39)", "r²SCAN, half a hole": "535.3 (1.12), 538.3 (1.09)", "LAK, whole hole": "535.0 (1.07), 538.4 (0.78), 543.8 (0.38)"}, "edge_eV": {"r²SCAN, whole hole": 532.01, "r²SCAN, half a hole": 531.68, "LAK, whole hole": 531.92}, "mean_energy_eV": {"r²SCAN, whole hole": 538.4, "r²SCAN, half a hole": 538.56, "LAK, whole hole": 538.34}}, "change_from_the_perfect_film_eV": {"edge": {"r²SCAN, whole hole": -0.23, "r²SCAN, half a hole": -0.44, "LAK, whole hole": -0.21}, "mean energy": {"r²SCAN, whole hole": -0.12, "r²SCAN, half a hole": -0.24, "LAK, whole hole": -0.11}}, "run_times": ["r²SCAN ground state, with core levels and field gradients, in VASP, 2 runs (161 to 162 atoms): 484 to 634 s each on 16 vCPUs (Intel Xeon).", "r²SCAN single point with a core hole, and its absorption at that density, in VASP, 2 runs (161 to 162 atoms): 1,256 to 2,013 s each on 16 vCPUs (AMD EPYC, Intel Xeon).", "r²SCAN single point with half a core hole, and its absorption at that density, in VASP, 2 runs (161 to 162 atoms): 1,231 to 1,458 s each on 16 vCPUs (AMD EPYC).", "LAK single point with a core hole, and its absorption at that density, in VASP, 2 runs (161 to 162 atoms): 1,418 to 2,867 s each on 16 vCPUs (AMD EPYC).", "LAK ground state, with core levels and field gradients, in VASP, 2 runs (161 to 162 atoms): 662 to 693 s each on 16 vCPUs (AMD EPYC)."]}